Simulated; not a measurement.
{"material": "WN on β-Ga₂O₃(010)", "family": "contacts to zinc oxide and gallium oxide", "design": {"semiconductor": "beta-Ga2O3", "face": "(010)", "contact": "WN"}, "name": "WN on β-Ga₂O₃(010)", "semiconductor": "beta-Ga2O3", "semiconductor_face": "(010)", "contact": "WN", "contact_structure": "WC type", "contact_space_group": "P-6m2", "spin": "none, so any magnetic order is left out", "terminating_element": null, "segregated_element": null, "method": "Periodic cells of alternating semiconductor and contact, each with two interfaces and its own orientation of the contact, which takes the strain. The learned potential PET-MAD chose each cell's endings and arrangement. The DFT code then relaxed all but the semiconductor's middle in r²SCAN (PAW, 480 eV). That build's own runs of the bulk crystals set its energies and levels against tables of the crystals' lattices, energies of formation and HSE06 band edges. Those tables and the comparison with measurements were made beforehand, with older builds of the DFT code. A barrier joins r²SCAN's Fermi level to the bulk's HSE06 band edges through the electrostatic potential in that middle. It and the interface energy are means of the cell's two interfaces. The interface energy is against the bulk semiconductor and the strained contact, whose strain energy is the learned potential's, at the chemical potentials given, which are in the middle of any range that is left free, and against the pure element for any added atoms. That with no reservoir has each cell at the potentials that favour it least, of those that the two crystals allow. A relaxation has settled once its forces are under 0.12 eV/Å and the next step promises under 0.03 eV, or once they are under 0.35 eV/Å and two steps have gained under 0.03 eV.", "check_against_measurements": {"summary": "This method failed its comparison with measurements on such contacts. Against published electron barriers of 28 contacts on ZnO and β-Ga₂O₃, it was 0.57 eV off (root mean square), and 0.28 eV too low on average. The difference between two contacts was 0.75 eV off, which is worse than the 0.25 eV of predicting none, as it makes barriers vary with the metal far more than measured ones do. Compounds and interface energies are unchecked. That comparison came before the search was made to favour stoichiometric faces, and a rerun of most of its cases was still worse than predicting none. The calculated gaps of ZnO and β-Ga₂O₃ are only 2.50 and 4.19 eV, against a measured 3.35 (as quoted in Allen's thesis, University of Canterbury, 2008) and 4.88 (as quoted by Mock et al., Physical Review B 96, 245205, 2017), so hole barriers are probably too low. So these values are this method's, and aren't known to be a real contact's.", "properties": {}}, "notes": ["every interface is clean and at 0 K; the search lets the outer 3 to 4 Å of each crystal mix, which for a reactive metal can take up most or all of the contact, as that may be only 11 Å thick", "the search is short and can miss the lowest arrangement, and the barriers have no image lowering or band bending", "the k-mesh is shifted to leave out the zone's centre, so states at a band's very edge aren't sampled; a negative barrier means that the Fermi level lies in the band, and its size is rough", "in choosing the cells, any more or less O than a stoichiometric face has was priced at whichever end of the semiconductor's range of chemical potentials favours it least"], "caution": "Some of these results are doubtful; see the notes after them.", "electron_barrier_eV": 0.48, "hole_barrier_eV": 3.71, "hse06_band_gap_eV": 4.19, "interface_energy_J_per_m2": 0.48, "interface_energy_with_no_reservoir_J_per_m2": 0.56, "values_are": "means over the cells", "cells_without_a_result": 0, "barrier_standard_error_eV": 0.29, "barrier_standard_error_is": "from the difference between a cell's two interfaces", "chemical_potentials_against_the_elements_eV": {"Ga": -2.61, "O": -1.74, "W": -0.16, "N": -0.16}, "cells": [{"contact_face": "(10-10)", "contact_strains_percent": [2.8, 1.9], "area_angstrom2": 69.1, "formula": "Ga64N48O96W44", "electron_barrier_eV": 0.58, "hole_barrier_eV": 3.6, "interface_energy_J_per_m2": 0.13, "rough_electron_barriers_at_the_semiconductors_upper_and_lower_faces_from_the_field_in_its_middle_eV": [1.06, 0.11], "k_mesh": [6, 2, 1], "largest_force_eV_per_angstrom": 0.222, "relaxation_settled": true, "thickest_mixed_layer_angstrom": 0.0, "contact_atoms": 92, "contact_atoms_over_3.6_angstrom_from_the_semiconductors": 64, "structure_from_the_learned_potential": {"lattice_angstrom": [[5.808, 0.0, 0.0], [2.884, 11.902, 0.0], [-2.67, -2.964, 39.103]], "species": ["W", "W", "W", "W", "W", "W", "W", "W", "N", "N", "N", "N", "N", "N", "N", "N", "N", "N", "N", "N", "N", "N", "W", "W", "W", "W", "W", "W", "W", "N", "N", "O", "O", "O", "Ga", "Ga", "O", "O", "Ga", "Ga", "O", "O", "Ga", "O", "O", "Ga", "Ga", "O", "O", "Ga", "O", "O", "Ga", "O", "O", "O", "O", "Ga", "O", "Ga", "Ga", "O", "O", "O", "O", "Ga", "O", "O", "Ga", "Ga", "Ga", "Ga", "Ga", "Ga", "Ga", "O", "O", "O", "O", "O", "O", "Ga", "Ga", "Ga", "Ga", "O", "O", "O", "O", "O", "O", "Ga", "Ga", "Ga", "Ga", "O", "O", "O", "O", "O", "O", "Ga", "Ga", "Ga", "Ga", "O", "O", "O", "O", "O", "O", "Ga", "Ga", "Ga", "Ga", "O", "O", "O", "O", "O", "O", "Ga", "Ga", "Ga", "Ga", "O", "O", "O", "O", "O", "O", "Ga", "Ga", "Ga", "Ga", "O", "O", "O", "O", "O", "O", "Ga", "Ga", "Ga", "Ga", "O", "O", "O", "O", "O", "O", "Ga", "Ga", "Ga", "Ga", "O", "O", "O", "O", "O", "O", "Ga", "O", "O", "Ga", "O", "Ga", "O", "Ga", "O", "O", "O", "O", "Ga", "Ga", "O", "Ga", "O", "O", "O", "Ga", "O", "O", "Ga", "Ga", "Ga", "Ga", "O", "O", "O", "O", "W", "W", "W", "W", "W", "N", "N", "N", "N", "N", "N", "N", "N", "W", "W", "W", "W", "W", "W", "W", "W", "N", "N", "N", "N", "N", "N", "N", "N", "W", "W", "W", "W", "W", "W", "W", "W", "N", "N", "N", "N", "N", "N", "N", "N", "W", "W", "W", "W", "W", "W", "W", "W", "N", "N", "N", "N", "N", "N", "N", "N"], "cartesian_positions_angstrom": [[7.451, 7.804, -17.102], [4.624, 7.804, -17.083], [1.692, 1.831, -17.042], [4.588, 1.827, -17.029], [1.695, 4.817, -16.966], [4.579, 4.831, -16.939], [4.601, 10.71, -16.942], [7.45, 10.71, -16.901], [0.242, 0.337, -16.438], [3.139, 0.327, -16.424], [6.027, 9.172, -16.405], [3.141, 3.38, -16.396], [6.036, 3.349, -16.373], [3.126, 9.155, -16.318], [3.133, 6.397, -16.301], [6.023, 6.387, -16.3], [1.69, 1.844, -14.94], [4.599, 1.838, -14.907], [4.521, 10.795, -14.834], [7.538, 10.832, -14.805], [4.597, 4.785, -14.695], [1.657, 4.765, -14.748], [0.29, 0.428, -14.318], [3.091, 0.311, -14.317], [6.037, 3.288, -14.269], [3.143, 3.2, -14.266], [6.135, 6.34, -14.189], [3.035, 9.067, -14.186], [2.992, 6.416, -14.174], [7.363, 7.849, -14.027], [4.543, 7.738, -13.826], [3.067, 1.798, -12.696], [6.072, 1.993, -12.504], [3.073, 9.744, -12.376], [4.536, 11.026, -12.328], [4.6, 0.733, -12.255], [5.908, 6.052, -12.187], [2.968, 6.093, -12.176], [5.53, 7.996, -12.02], [3.022, 4.212, -11.997], [5.935, 9.827, -11.998], [1.561, 3.846, -10.755], [5.821, 4.938, -10.725], [1.487, 0.027, -10.692], [7.082, 8.028, -10.632], [2.843, 7.081, -10.628], [1.322, 1.911, -10.647], [4.398, 0.023, -10.627], [4.238, 4.007, -10.592], [7.232, 9.985, -10.586], [4.441, 7.933, -10.51], [2.767, 2.089, -9.225], [4.306, 10.844, -9.166], [5.942, 2.003, -9.166], [2.71, 9.945, -9.162], [5.864, 5.894, -9.154], [2.825, 5.98, -9.142], [4.341, 1.108, -9.125], [5.892, 9.86, -9.093], [3.023, 4.066, -9.044], [5.702, 7.829, -9.039], [4.365, 11.872, -7.638], [4.303, 0.075, -7.618], [1.591, 3.873, -7.64], [7.111, 8.016, -7.62], [5.819, 4.87, -7.61], [4.488, 7.891, -7.573], [4.216, 3.973, -7.577], [2.878, 7.019, -7.596], [7.313, 10.037, -7.583], [1.344, 1.889, -7.588], [4.338, 10.839, -6.084], [4.347, 1.083, -6.063], [2.986, 4.063, -6.037], [5.706, 7.834, -6.04], [2.729, 9.955, -6.104], [5.951, 1.974, -6.095], [5.92, 9.845, -6.107], [2.76, 2.066, -6.117], [2.84, 5.988, -6.088], [5.859, 5.899, -6.097], [5.802, 4.873, -4.557], [2.89, 7.029, -4.557], [7.328, 10.013, -4.557], [1.364, 1.888, -4.557], [4.192, 3.996, -4.557], [4.5, 7.906, -4.557], [1.58, 3.888, -4.557], [7.111, 8.013, -4.557], [4.309, 0.045, -4.557], [4.382, 11.857, -4.557], [4.339, 10.824, -3.038], [4.352, 1.078, -3.038], [2.982, 4.062, -3.038], [5.709, 7.839, -3.038], [2.729, 9.947, -3.038], [5.962, 1.955, -3.038], [5.926, 9.839, -3.038], [2.766, 2.062, -3.038], [2.847, 5.996, -3.038], [5.844, 5.906, -3.038], [5.802, 4.873, -1.519], [2.89, 7.029, -1.519], [7.328, 10.013, -1.519], [1.364, 1.888, -1.519], [4.192, 3.996, -1.519], [4.5, 7.906, -1.519], [1.58, 3.888, -1.519], [7.111, 8.013, -1.519], [4.309, 0.045, -1.519], [4.382, 11.857, -1.519], [4.339, 10.824, 0.0], [4.352, 1.078, 0.0], [2.982, 4.062, 0.0], [5.709, 7.839, 0.0], [2.729, 9.947, 0.0], [5.962, 1.955, 0.0], [5.926, 9.839, 0.0], [2.766, 2.062, 0.0], [2.847, 5.996, 0.0], [5.844, 5.906, 0.0], [5.802, 4.873, 1.519], [2.89, 7.029, 1.519], [7.328, 10.013, 1.519], [1.364, 1.888, 1.519], [4.192, 3.996, 1.519], [4.5, 7.906, 1.519], [1.58, 3.888, 1.519], [7.111, 8.013, 1.519], [4.309, 0.045, 1.519], [4.382, 11.857, 1.519], [4.339, 10.824, 3.038], [4.352, 1.078, 3.038], [2.982, 4.062, 3.038], [5.709, 7.839, 3.038], [2.729, 9.947, 3.038], [5.962, 1.955, 3.038], [5.926, 9.839, 3.038], [2.766, 2.062, 3.038], [2.847, 5.996, 3.038], [5.844, 5.906, 3.038], [5.802, 4.873, 4.557], [2.89, 7.029, 4.557], [7.328, 10.013, 4.557], [1.364, 1.888, 4.557], [4.192, 3.996, 4.557], [4.5, 7.906, 4.557], [1.58, 3.888, 4.557], [7.111, 8.013, 4.557], [4.309, 0.045, 4.557], [4.382, 11.857, 4.557], [4.35, 10.785, 6.046], [4.331, 1.086, 6.074], [2.99, 4.078, 6.045], [5.727, 7.815, 6.054], [2.731, 9.944, 6.072], [5.918, 2.014, 6.044], [5.935, 9.824, 6.061], [2.758, 2.108, 6.094], [2.833, 5.987, 6.113], [5.834, 5.862, 6.131], [1.32, 1.875, 7.506], [4.432, 11.915, 7.504], [4.479, 7.871, 7.559], [7.35, 10.065, 7.58], [7.125, 8.026, 7.583], [2.866, 7.018, 7.646], [1.503, 3.859, 7.686], [5.742, 4.887, 7.694], [4.158, 3.964, 7.673], [4.351, 0.087, 7.624], [5.946, 9.995, 8.957], [2.876, 10.104, 9.009], [2.866, 3.856, 9.074], [5.631, 8.162, 9.05], [6.038, 1.83, 9.086], [4.458, 11.025, 9.092], [2.818, 1.943, 9.161], [2.83, 5.83, 9.204], [5.716, 5.985, 9.221], [4.41, 0.994, 9.218], [4.17, 8.063, 10.381], [7.04, 7.95, 10.345], [7.113, 6.145, 10.544], [4.194, 6.238, 10.589], [1.285, 1.857, 10.649], [2.593, 9.19, 10.62], [4.687, 11.854, 10.773], [1.946, 3.645, 10.808], [4.66, 0.425, 11.007], [4.726, 3.289, 11.118], [4.946, 1.867, 12.388], [1.891, 4.753, 12.532], [4.753, 10.833, 12.513], [7.705, 10.834, 12.52], [4.779, 4.756, 12.549], [0.466, 0.308, 13.268], [6.205, 9.495, 13.232], [3.33, 0.301, 13.285], [6.271, 3.392, 13.307], [3.361, 9.47, 13.323], [3.358, 3.418, 13.35], [3.318, 6.111, 13.335], [6.242, 6.104, 13.331], [6.236, 7.802, 14.68], [3.34, 7.796, 14.701], [3.362, 1.841, 14.777], [0.488, 1.84, 14.806], [6.242, 10.786, 14.847], [3.338, 10.784, 14.875], [6.255, 4.814, 14.908], [3.352, 4.814, 14.916], [7.692, 9.242, 15.58], [4.804, 9.283, 15.6], [4.805, 6.366, 15.611], [1.893, 6.322, 15.628], [1.919, 0.406, 15.64], [1.912, 3.313, 15.662], [4.818, 0.32, 15.646], [4.819, 3.425, 15.696], [1.937, 1.858, 17.261], [4.822, 1.856, 17.182], [4.82, 4.86, 17.285], [4.8, 7.82, 17.162], [4.808, 10.786, 17.243], [1.896, 4.832, 17.274], [1.895, 7.799, 17.166], [7.697, 10.761, 17.247], [0.47, 0.379, 18.046], [3.378, 0.376, 18.051], [3.366, 3.356, 18.076], [3.352, 6.336, 18.032], [3.352, 9.306, 18.016], [6.273, 3.344, 18.076], [6.261, 6.338, 18.049], [6.252, 9.298, 18.026], [3.372, 1.848, 19.709], [0.464, 1.838, 19.704], [6.257, 4.833, 19.706], [6.252, 7.829, 19.682], [6.246, 10.78, 19.671], [3.334, 4.851, 19.686], [3.351, 7.825, 19.65], [3.349, 10.778, 19.666], [1.919, 0.322, 20.448], [4.822, 0.354, 20.452], [4.823, 3.25, 20.472], [4.805, 6.401, 20.427], [4.8, 9.295, 20.436], [1.914, 3.256, 20.477], [1.9, 6.422, 20.426], [7.712, 9.315, 20.425]]}, "structure_relaxed_in_r2scan": {"lattice_angstrom": [[5.808, 0.0, 0.0], [2.884, 11.902, 0.0], [-2.274, -2.387, 39.324]], "species": ["W", "W", "W", "W", "W", "W", "W", "W", "N", "N", "N", "N", "N", "N", "N", "N", "N", "N", "N", "N", "N", "N", "W", "W", "W", "W", "W", "W", "W", "N", "N", "O", "O", "O", "Ga", "Ga", "O", "O", "Ga", "Ga", "O", "O", "Ga", "O", "O", "Ga", "Ga", "O", "O", "Ga", "O", "O", "Ga", "O", "O", "O", "O", "Ga", "O", "Ga", "Ga", "O", "O", "O", "O", "Ga", "O", "O", "Ga", "Ga", "Ga", "Ga", "Ga", "Ga", "Ga", "O", "O", "O", "O", "O", "O", "Ga", "Ga", "Ga", "Ga", "O", "O", "O", "O", "O", "O", "Ga", "Ga", "Ga", "Ga", "O", "O", "O", "O", "O", "O", "Ga", "Ga", "Ga", "Ga", "O", "O", "O", "O", "O", "O", "Ga", "Ga", "Ga", "Ga", "O", "O", "O", "O", "O", "O", "Ga", "Ga", "Ga", "Ga", "O", "O", "O", "O", "O", "O", "Ga", "Ga", "Ga", "Ga", "O", "O", "O", "O", "O", "O", "Ga", "Ga", "Ga", "Ga", "O", "O", "O", "O", "O", "O", "Ga", "Ga", "Ga", "Ga", "O", "O", "O", "O", "O", "O", "Ga", "O", "O", "Ga", "O", "Ga", "O", "Ga", "O", "O", "O", "O", "Ga", "Ga", "O", "Ga", "O", "O", "O", "Ga", "O", "O", "Ga", "Ga", "Ga", "Ga", "O", "O", "O", "O", "W", "W", "W", "W", "W", "N", "N", "N", "N", "N", "N", "N", "N", "W", "W", "W", "W", "W", "W", "W", "W", "N", "N", "N", "N", "N", "N", "N", "N", "W", "W", "W", "W", "W", "W", "W", "W", "N", "N", "N", "N", "N", "N", "N", "N", "W", "W", "W", "W", "W", "W", "W", "W", "N", "N", "N", "N", "N", "N", "N", "N"], "cartesian_positions_angstrom": [[7.107, 7.986, -17.691], [4.348, 8.022, -17.705], [1.29, 2.021, -16.839], [4.183, 2.012, -16.832], [1.267, 4.976, -16.881], [4.19, 4.999, -16.853], [4.201, 10.936, -16.944], [7.046, 10.89, -16.897], [-0.158, 0.598, -16.308], [2.742, 0.553, -16.317], [5.649, 9.305, -16.724], [2.738, 3.5, -16.29], [5.627, 3.492, -16.213], [2.699, 9.377, -16.476], [2.66, 6.503, -16.415], [5.645, 6.526, -16.383], [1.253, 1.966, -14.707], [4.231, 1.983, -14.695], [4.124, 10.971, -14.863], [7.149, 11.012, -14.803], [4.165, 4.977, -14.707], [1.273, 4.874, -14.717], [-0.128, 0.439, -14.211], [2.701, 0.49, -14.185], [5.64, 3.482, -14.041], [2.744, 3.359, -14.153], [5.799, 6.526, -14.196], [2.777, 9.251, -14.392], [2.583, 6.513, -14.277], [7.118, 8.077, -14.247], [4.111, 7.907, -14.256], [2.625, 1.939, -12.473], [5.712, 1.971, -12.374], [2.908, 10.256, -12.587], [4.647, 11.029, -12.311], [4.153, 0.848, -12.118], [5.677, 5.081, -12.612], [2.793, 6.228, -12.222], [5.689, 7.971, -12.076], [2.951, 4.352, -11.968], [5.929, 9.785, -11.886], [1.533, 3.85, -10.641], [5.76, 4.836, -10.768], [1.45, 0.036, -10.669], [7.125, 8.033, -10.579], [2.883, 7.086, -10.612], [1.234, 1.911, -10.784], [4.319, 0.036, -10.523], [4.134, 4.027, -10.55], [7.251, 10.025, -10.574], [4.506, 7.87, -10.568], [2.745, 2.081, -9.122], [4.325, 10.869, -9.167], [5.94, 2.01, -9.164], [2.726, 9.958, -9.146], [5.848, 5.879, -9.223], [2.816, 5.991, -9.12], [4.334, 1.14, -9.056], [5.898, 9.859, -9.03], [2.948, 4.054, -9.042], [5.716, 7.83, -9.076], [4.366, 11.872, -7.619], [4.314, 0.065, -7.572], [1.565, 3.904, -7.598], [7.102, 8.014, -7.592], [5.789, 4.894, -7.648], [4.503, 7.864, -7.583], [4.188, 4.004, -7.574], [2.877, 7.019, -7.593], [7.322, 10.033, -7.582], [1.354, 1.895, -7.627], [4.343, 10.84, -6.092], [4.354, 1.097, -6.055], [2.977, 4.063, -6.054], [5.707, 7.832, -6.06], [2.734, 9.95, -6.082], [5.967, 1.966, -6.09], [5.925, 9.84, -6.078], [2.765, 2.07, -6.076], [2.833, 5.993, -6.073], [5.848, 5.896, -6.098], [5.802, 4.873, -4.557], [2.89, 7.029, -4.557], [7.328, 10.013, -4.557], [1.364, 1.888, -4.557], [4.192, 3.996, -4.557], [4.5, 7.906, -4.557], [1.58, 3.888, -4.557], [7.111, 8.013, -4.557], [4.309, 0.045, -4.557], [4.382, 11.857, -4.557], [4.339, 10.824, -3.038], [4.352, 1.078, -3.038], [2.982, 4.062, -3.038], [5.709, 7.839, -3.038], [2.729, 9.947, -3.038], [5.962, 1.955, -3.038], [5.926, 9.839, -3.038], [2.766, 2.062, -3.038], [2.847, 5.996, -3.038], [5.844, 5.906, -3.038], [5.802, 4.873, -1.519], [2.89, 7.029, -1.519], [7.328, 10.013, -1.519], [1.364, 1.888, -1.519], [4.192, 3.996, -1.519], [4.5, 7.906, -1.519], [1.58, 3.888, -1.519], [7.111, 8.013, -1.519], [4.309, 0.045, -1.519], [4.382, 11.857, -1.519], [4.339, 10.824, 0.0], [4.352, 1.078, 0.0], [2.982, 4.062, 0.0], [5.709, 7.839, 0.0], [2.729, 9.947, 0.0], [5.962, 1.955, 0.0], [5.926, 9.839, 0.0], [2.766, 2.062, 0.0], [2.847, 5.996, 0.0], [5.844, 5.906, 0.0], [5.802, 4.873, 1.519], [2.89, 7.029, 1.519], [7.328, 10.013, 1.519], [1.364, 1.888, 1.519], [4.192, 3.996, 1.519], [4.5, 7.906, 1.519], [1.58, 3.888, 1.519], [7.111, 8.013, 1.519], [4.309, 0.045, 1.519], [4.382, 11.857, 1.519], [4.339, 10.824, 3.038], [4.352, 1.078, 3.038], [2.982, 4.062, 3.038], [5.709, 7.839, 3.038], [2.729, 9.947, 3.038], [5.962, 1.955, 3.038], [5.926, 9.839, 3.038], [2.766, 2.062, 3.038], [2.847, 5.996, 3.038], [5.844, 5.906, 3.038], [5.802, 4.873, 4.557], [2.89, 7.029, 4.557], [7.328, 10.013, 4.557], [1.364, 1.888, 4.557], [4.192, 3.996, 4.557], [4.5, 7.906, 4.557], [1.58, 3.888, 4.557], [7.111, 8.013, 4.557], [4.309, 0.045, 4.557], [4.382, 11.857, 4.557], [4.348, 10.783, 6.058], [4.344, 1.082, 6.086], [2.989, 4.078, 6.066], [5.725, 7.829, 6.08], [2.724, 9.952, 6.058], [5.938, 1.991, 6.038], [5.934, 9.831, 6.032], [2.765, 2.096, 6.06], [2.831, 5.989, 6.097], [5.833, 5.876, 6.11], [1.352, 1.862, 7.519], [4.418, 11.895, 7.505], [4.458, 7.9, 7.544], [7.345, 10.048, 7.597], [7.121, 8.033, 7.572], [2.86, 7.017, 7.648], [1.518, 3.87, 7.645], [5.755, 4.909, 7.69], [4.17, 3.981, 7.649], [4.339, 0.065, 7.605], [5.903, 9.985, 8.919], [2.821, 10.13, 9.054], [2.88, 3.858, 9.061], [5.575, 8.162, 9.086], [6.025, 1.804, 9.054], [4.423, 11.02, 9.114], [2.82, 1.933, 9.04], [2.816, 5.842, 9.158], [5.717, 6.031, 9.174], [4.396, 0.98, 9.206], [4.09, 8.08, 10.39], [6.962, 7.972, 10.392], [7.106, 6.142, 10.531], [4.167, 6.232, 10.593], [1.243, 1.855, 10.641], [2.501, 9.237, 10.692], [4.703, 11.878, 10.771], [1.993, 3.576, 10.751], [4.654, 0.473, 11.045], [4.711, 3.203, 11.028], [4.957, 1.891, 12.364], [1.914, 4.716, 12.486], [4.776, 10.983, 12.614], [7.733, 10.927, 12.665], [4.798, 4.698, 12.486], [0.503, 0.406, 13.352], [6.218, 9.689, 13.396], [3.33, 0.369, 13.398], [6.289, 3.348, 13.218], [3.418, 9.661, 13.504], [3.357, 3.38, 13.324], [3.387, 6.037, 13.282], [6.248, 6.013, 13.254], [6.085, 7.833, 14.108], [3.744, 7.814, 14.213], [3.358, 1.913, 14.823], [0.478, 1.914, 14.846], [6.249, 10.983, 15.096], [3.342, 10.984, 15.109], [6.252, 4.741, 14.873], [3.359, 4.766, 14.891], [7.697, 9.837, 16.107], [4.79, 9.843, 16.122], [4.805, 5.978, 15.706], [1.891, 5.987, 15.706], [1.91, 0.583, 15.778], [1.907, 3.275, 15.626], [4.817, 0.573, 15.78], [4.815, 3.303, 15.639], [1.918, 2.101, 17.369], [4.823, 2.099, 17.356], [4.807, 4.842, 17.356], [4.85, 7.698, 16.709], [4.799, 11.274, 17.561], [1.893, 4.843, 17.346], [1.711, 7.763, 16.606], [7.704, 11.273, 17.567], [0.462, 0.859, 18.298], [3.372, 0.869, 18.301], [3.36, 3.463, 18.116], [3.331, 7.856, 18.158], [3.352, 10.266, 18.554], [6.268, 3.45, 18.114], [6.268, 7.878, 18.227], [6.248, 10.27, 18.564], [3.372, 2.464, 19.928], [0.468, 2.481, 19.934], [6.278, 6.146, 19.085], [6.253, 8.831, 20.003], [6.25, 11.591, 20.061], [3.362, 6.175, 19.191], [3.357, 8.816, 19.962], [3.355, 11.594, 20.051], [1.921, 1.111, 20.826], [4.817, 1.105, 20.828], [4.808, 3.715, 20.68], [4.83, 7.43, 20.515], [4.792, 10.167, 20.822], [1.949, 3.72, 20.707], [1.889, 7.453, 20.545], [7.716, 10.161, 20.808]]}}, {"contact_face": "(10-10)", "contact_strains_percent": [4.4, 0.4], "area_angstrom2": 69.1, "formula": "Ga60N48O90W43", "electron_barrier_eV": 0.38, "hole_barrier_eV": 3.81, "interface_energy_J_per_m2": 0.84, "rough_electron_barriers_at_the_semiconductors_upper_and_lower_faces_from_the_field_in_its_middle_eV": [0.71, 0.04], "k_mesh": [6, 2, 1], "largest_force_eV_per_angstrom": 0.129, "relaxation_settled": true, "thickest_mixed_layer_angstrom": 0.0, "contact_atoms": 91, "contact_atoms_over_3.6_angstrom_from_the_semiconductors": 64, "structure_from_the_learned_potential": {"lattice_angstrom": [[5.808, 0.0, 0.0], [2.884, 11.902, 0.0], [1.445, -5.388, 37.594]], "species": ["W", "W", "W", "W", "W", "W", "W", "W", "N", "N", "N", "N", "N", "N", "N", "N", "N", "N", "N", "W", "W", "N", "W", "W", "N", "W", "W", "W", "N", "N", "N", "O", "O", "O", "O", "Ga", "O", "O", "Ga", "Ga", "Ga", "O", "Ga", "O", "Ga", "O", "Ga", "O", "O", "Ga", "O", "O", "O", "O", "O", "Ga", "Ga", "O", "Ga", "Ga", "O", "Ga", "O", "O", "O", "Ga", "O", "O", "O", "Ga", "Ga", "Ga", "Ga", "Ga", "Ga", "O", "O", "O", "O", "O", "O", "Ga", "Ga", "Ga", "Ga", "O", "O", "O", "O", "O", "O", "Ga", "Ga", "Ga", "Ga", "O", "O", "O", "O", "O", "O", "Ga", "Ga", "Ga", "Ga", "O", "O", "O", "O", "O", "O", "Ga", "Ga", "Ga", "Ga", "O", "O", "O", "O", "O", "O", "Ga", "Ga", "Ga", "Ga", "O", "O", "O", "O", "O", "O", "Ga", "Ga", "Ga", "Ga", "O", "O", "O", "O", "O", "O", "Ga", "Ga", "Ga", "Ga", "O", "O", "O", "O", "O", "O", "Ga", "Ga", "Ga", "Ga", "O", "O", "O", "O", "O", "O", "O", "O", "Ga", "O", "Ga", "O", "Ga", "O", "O", "Ga", "Ga", "O", "O", "Ga", "O", "O", "Ga", "Ga", "O", "O", "W", "W", "W", "W", "N", "N", "N", "N", "N", "N", "N", "N", "W", "W", "W", "W", "W", "W", "W", "W", "N", "N", "N", "N", "N", "N", "N", "N", "W", "W", "W", "W", "W", "W", "W", "W", "N", "N", "N", "N", "N", "N", "N", "N", "W", "W", "W", "W", "W", "W", "W", "W", "N", "N", "N", "N", "N", "N", "N", "N"], "cartesian_positions_angstrom": [[4.629, 11.853, -17.154], [1.722, 2.83, -17.073], [4.67, -0.05, -17.102], [7.493, 8.87, -17.066], [4.65, 8.979, -17.028], [4.635, 2.972, -16.97], [4.713, 6.021, -16.944], [1.733, 5.931, -16.942], [6.078, 7.539, -16.451], [3.188, 1.371, -16.424], [3.201, 7.523, -16.405], [6.118, 1.377, -16.399], [3.073, 4.279, -16.361], [6.149, 4.414, -16.344], [6.092, 10.469, -16.37], [3.199, 10.454, -16.346], [4.591, 5.996, -14.908], [1.758, 5.995, -14.855], [4.682, 3.085, -14.78], [3.023, 1.744, -14.402], [3.205, 7.607, -14.364], [7.552, 8.911, -14.367], [0.516, 1.678, -14.374], [6.03, 10.182, -14.337], [4.682, 0.104, -14.263], [3.207, 4.654, -14.259], [3.376, 10.195, -14.241], [6.074, 4.732, -14.226], [1.818, 0.003, -14.143], [1.627, 3.302, -13.927], [4.812, 8.668, -13.655], [3.175, 6.442, -12.716], [6.07, 5.848, -12.383], [3.263, 1.641, -12.329], [3.08, 10.552, -12.261], [4.682, 0.294, -12.285], [6.201, 10.572, -12.258], [0.434, 1.458, -12.206], [5.692, 7.72, -12.206], [4.631, 11.669, -12.139], [3.345, 3.561, -12.007], [7.242, 8.165, -11.111], [2.946, 7.056, -10.947], [1.684, 3.764, -10.779], [5.961, 4.893, -10.787], [4.592, 7.86, -10.693], [7.357, 10.013, -10.588], [4.398, 3.935, -10.539], [7.488, 11.889, -10.457], [1.228, 1.928, -10.437], [1.762, 0.127, -10.363], [2.855, 6.042, -9.366], [5.939, 5.909, -9.235], [5.939, 9.757, -9.19], [2.791, 9.794, -9.123], [4.347, 10.766, -9.074], [3.053, 4.11, -9.085], [2.79, 2.151, -9.078], [4.315, 1.103, -9.06], [5.639, 7.805, -9.064], [5.899, 2.062, -8.987], [2.857, 6.978, -7.704], [7.092, 7.972, -7.682], [1.62, 3.948, -7.637], [4.371, 11.841, -7.583], [5.846, 4.91, -7.639], [4.3, 0.01, -7.585], [4.208, 4.109, -7.595], [4.469, 7.849, -7.61], [7.351, 9.976, -7.578], [1.392, 1.899, -7.529], [4.343, 10.807, -6.052], [4.36, 1.072, -6.062], [2.99, 4.105, -6.045], [5.699, 7.815, -6.039], [2.739, 9.908, -6.088], [5.958, 1.98, -6.08], [5.92, 9.8, -6.133], [2.786, 2.085, -6.111], [2.833, 6.027, -6.124], [5.864, 5.906, -6.097], [5.802, 4.873, -4.557], [2.89, 7.029, -4.557], [7.328, 10.013, -4.557], [1.364, 1.888, -4.557], [4.192, 3.996, -4.557], [4.5, 7.906, -4.557], [1.58, 3.888, -4.557], [7.111, 8.013, -4.557], [4.309, 0.045, -4.557], [4.382, 11.857, -4.557], [4.339, 10.824, -3.038], [4.352, 1.078, -3.038], [2.982, 4.062, -3.038], [5.709, 7.839, -3.038], [2.729, 9.947, -3.038], [5.962, 1.955, -3.038], [5.926, 9.839, -3.038], [2.766, 2.062, -3.038], [2.847, 5.996, -3.038], [5.844, 5.906, -3.038], [5.802, 4.873, -1.519], [2.89, 7.029, -1.519], [7.328, 10.013, -1.519], [1.364, 1.888, -1.519], [4.192, 3.996, -1.519], [4.5, 7.906, -1.519], [1.58, 3.888, -1.519], [7.111, 8.013, -1.519], [4.309, 0.045, -1.519], [4.382, 11.857, -1.519], [4.339, 10.824, 0.0], [4.352, 1.078, 0.0], [2.982, 4.062, 0.0], [5.709, 7.839, 0.0], [2.729, 9.947, 0.0], [5.962, 1.955, 0.0], [5.926, 9.839, 0.0], [2.766, 2.062, 0.0], [2.847, 5.996, 0.0], [5.844, 5.906, 0.0], [5.802, 4.873, 1.519], [2.89, 7.029, 1.519], [7.328, 10.013, 1.519], [1.364, 1.888, 1.519], [4.192, 3.996, 1.519], [4.5, 7.906, 1.519], [1.58, 3.888, 1.519], [7.111, 8.013, 1.519], [4.309, 0.045, 1.519], [4.382, 11.857, 1.519], [4.339, 10.824, 3.038], [4.352, 1.078, 3.038], [2.982, 4.062, 3.038], [5.709, 7.839, 3.038], [2.729, 9.947, 3.038], [5.962, 1.955, 3.038], [5.926, 9.839, 3.038], [2.766, 2.062, 3.038], [2.847, 5.996, 3.038], [5.844, 5.906, 3.038], [5.802, 4.873, 4.557], [2.89, 7.029, 4.557], [7.328, 10.013, 4.557], [1.364, 1.888, 4.557], [4.192, 3.996, 4.557], [4.5, 7.906, 4.557], [1.58, 3.888, 4.557], [7.111, 8.013, 4.557], [4.309, 0.045, 4.557], [4.382, 11.857, 4.557], [4.325, 10.827, 6.078], [4.381, 1.074, 6.089], [2.957, 4.107, 5.976], [5.696, 7.807, 6.065], [2.713, 9.96, 6.13], [5.98, 1.975, 6.122], [5.889, 9.824, 6.088], [2.8, 2.069, 6.056], [2.82, 6.025, 6.109], [5.878, 5.878, 6.114], [1.55, 3.853, 7.504], [7.088, 8.017, 7.545], [7.263, 10.022, 7.595], [4.15, 4.087, 7.481], [1.49, 1.909, 7.574], [1.508, 0.024, 7.574], [5.792, 4.826, 7.61], [4.361, 0.059, 7.644], [4.513, 7.682, 7.664], [2.824, 6.974, 7.731], [2.918, 4.127, 8.867], [5.868, 9.908, 8.988], [2.922, 2.24, 9.01], [5.766, 8.014, 9.069], [2.437, 5.893, 9.232], [2.763, 9.446, 9.182], [4.516, 11.142, 9.23], [4.294, 0.988, 9.27], [6.048, 2.148, 9.45], [5.687, 4.902, 9.479], [6.338, 6.253, 10.909], [6.115, 3.538, 10.959], [3.089, 9.608, 10.994], [0.267, 0.54, 11.049], [4.457, 8.242, 11.698], [7.452, 7.989, 11.7], [1.738, 4.877, 11.754], [1.594, 2.05, 11.802], [4.8, 2.1, 11.808], [4.89, 5.018, 11.807], [7.637, 10.986, 11.85], [4.426, 10.973, 11.906], [5.959, 8.114, 13.047], [3.2, 2.048, 13.193], [3.278, 4.986, 13.214], [6.037, 10.992, 13.248], [3.1, 7.964, 13.255], [6.107, 2.049, 13.384], [6.188, 5.025, 13.362], [3.125, 10.971, 13.456], [4.603, 6.533, 14.035], [1.85, 6.453, 14.067], [7.445, 9.461, 14.076], [4.608, 0.571, 14.122], [1.78, 3.512, 14.099], [4.659, 3.53, 14.102], [1.735, 0.561, 14.133], [4.57, 9.494, 14.118], [6.109, 3.51, 15.738], [3.208, 3.492, 15.667], [3.212, 6.472, 15.663], [6.104, 6.536, 15.644], [3.127, 9.458, 15.725], [6.035, 9.488, 15.675], [0.275, 0.565, 15.763], [3.177, 0.544, 15.691], [1.744, 2.033, 16.527], [4.628, 2.03, 16.529], [4.642, 5.006, 16.48], [1.753, 5.01, 16.484], [4.614, 7.989, 16.485], [7.497, 7.993, 16.481], [4.601, 10.961, 16.539], [7.497, 10.965, 16.53], [6.083, 5.049, 18.114], [3.184, 4.997, 18.129], [3.16, 7.979, 18.138], [6.065, 7.998, 18.127], [3.152, 10.965, 18.216], [6.06, 10.962, 18.151], [6.08, 2.039, 18.172], [3.183, 2.043, 18.173], [1.72, 3.537, 18.867], [4.618, 3.537, 18.905], [4.603, 6.498, 18.848], [1.751, 6.492, 18.854], [4.57, 9.474, 18.923], [7.526, 9.467, 18.9], [1.766, 0.558, 18.926], [4.647, 0.546, 18.989]]}, "structure_relaxed_in_r2scan": {"lattice_angstrom": [[5.808, 0.0, 0.0], [2.884, 11.902, 0.0], [1.602, -5.64, 37.644]], "species": ["W", "W", "W", "W", "W", "W", "W", "W", "N", "N", "N", "N", "N", "N", "N", "N", "N", "N", "N", "W", "W", "N", "W", "W", "N", "W", "W", "W", "N", "N", "N", "O", "O", "O", "O", "Ga", "O", "O", "Ga", "Ga", "Ga", "O", "Ga", "O", "Ga", "O", "Ga", "O", "O", "Ga", "O", "O", "O", "O", "O", "Ga", "Ga", "O", "Ga", "Ga", "O", "Ga", "O", "O", "O", "Ga", "O", "O", "O", "Ga", "Ga", "Ga", "Ga", "Ga", "Ga", "O", "O", "O", "O", "O", "O", "Ga", "Ga", "Ga", "Ga", "O", "O", "O", "O", "O", "O", "Ga", "Ga", "Ga", "Ga", "O", "O", "O", "O", "O", "O", "Ga", "Ga", "Ga", "Ga", "O", "O", "O", "O", "O", "O", "Ga", "Ga", "Ga", "Ga", "O", "O", "O", "O", "O", "O", "Ga", "Ga", "Ga", "Ga", "O", "O", "O", "O", "O", "O", "Ga", "Ga", "Ga", "Ga", "O", "O", "O", "O", "O", "O", "Ga", "Ga", "Ga", "Ga", "O", "O", "O", "O", "O", "O", "Ga", "Ga", "Ga", "Ga", "O", "O", "O", "O", "O", "O", "O", "O", "Ga", "O", "Ga", "O", "Ga", "O", "O", "Ga", "Ga", "O", "O", "Ga", "O", "O", "Ga", "Ga", "O", "O", "W", "W", "W", "W", "N", "N", "N", "N", "N", "N", "N", "N", "W", "W", "W", "W", "W", "W", "W", "W", "N", "N", "N", "N", "N", "N", "N", "N", "W", "W", "W", "W", "W", "W", "W", "W", "N", "N", "N", "N", "N", "N", "N", "N", "W", "W", "W", "W", "W", "W", "W", "W", "N", "N", "N", "N", "N", "N", "N", "N"], "cartesian_positions_angstrom": [[4.519, 12.082, -17.106], [1.615, 3.152, -17.069], [4.565, 0.132, -17.113], [7.339, 9.085, -16.997], [4.499, 9.148, -17.015], [4.516, 3.106, -16.983], [4.522, 6.136, -16.991], [1.573, 6.145, -16.967], [5.944, 7.737, -16.488], [3.084, 1.527, -16.381], [3.083, 7.685, -16.413], [6.007, 1.56, -16.349], [3.094, 4.584, -16.506], [5.978, 4.631, -16.446], [5.97, 10.675, -16.276], [3.085, 10.66, -16.252], [4.489, 6.047, -14.89], [1.678, 6.06, -14.9], [4.585, 3.161, -14.818], [2.907, 1.718, -14.331], [3.188, 7.648, -14.368], [7.545, 9.002, -14.434], [0.418, 1.766, -14.23], [5.95, 10.217, -14.285], [4.621, 0.093, -14.023], [3.068, 4.682, -14.331], [3.311, 10.273, -14.171], [6.001, 4.716, -14.284], [1.761, 0.03, -13.81], [1.64, 3.269, -14.97], [4.81, 8.657, -13.665], [3.044, 6.581, -12.703], [5.963, 5.865, -12.398], [3.103, 1.712, -12.125], [3.065, 10.366, -12.124], [4.578, 0.501, -12.151], [6.174, 10.358, -12.158], [0.281, 1.632, -12.105], [5.642, 7.737, -12.179], [4.634, 11.426, -11.964], [3.18, 3.63, -12.072], [7.158, 8.074, -10.931], [2.914, 7.033, -10.901], [1.635, 3.825, -10.698], [5.883, 4.896, -10.821], [4.545, 7.861, -10.66], [7.47, 9.979, -10.687], [4.293, 3.992, -10.591], [7.405, 11.85, -10.416], [1.263, 1.939, -10.49], [1.665, 0.112, -10.285], [2.85, 6.039, -9.308], [5.906, 5.904, -9.237], [5.956, 9.766, -9.117], [2.79, 9.802, -9.103], [4.366, 10.74, -9.007], [3.025, 4.106, -9.108], [2.785, 2.134, -9.044], [4.329, 1.111, -9.053], [5.684, 7.817, -9.103], [5.915, 2.056, -9.0], [2.88, 6.991, -7.691], [7.102, 7.96, -7.628], [1.608, 3.95, -7.596], [4.369, 11.85, -7.54], [5.833, 4.918, -7.657], [4.304, 0.014, -7.571], [4.197, 4.107, -7.598], [4.5, 7.84, -7.61], [7.338, 9.975, -7.611], [1.383, 1.907, -7.551], [4.337, 10.796, -6.046], [4.358, 1.072, -6.071], [2.988, 4.101, -6.073], [5.707, 7.815, -6.07], [2.725, 9.917, -6.077], [5.96, 1.974, -6.061], [5.922, 9.808, -6.091], [2.779, 2.082, -6.083], [2.842, 6.025, -6.107], [5.857, 5.9, -6.089], [5.802, 4.873, -4.557], [2.89, 7.029, -4.557], [7.328, 10.013, -4.557], [1.364, 1.888, -4.557], [4.192, 3.996, -4.557], [4.5, 7.906, -4.557], [1.58, 3.888, -4.557], [7.111, 8.013, -4.557], [4.309, 0.045, -4.557], [4.382, 11.857, -4.557], [4.339, 10.824, -3.038], [4.352, 1.078, -3.038], [2.982, 4.062, -3.038], [5.709, 7.839, -3.038], [2.729, 9.947, -3.038], [5.962, 1.955, -3.038], [5.926, 9.839, -3.038], [2.766, 2.062, -3.038], [2.847, 5.996, -3.038], [5.844, 5.906, -3.038], [5.802, 4.873, -1.519], [2.89, 7.029, -1.519], [7.328, 10.013, -1.519], [1.364, 1.888, -1.519], [4.192, 3.996, -1.519], [4.5, 7.906, -1.519], [1.58, 3.888, -1.519], [7.111, 8.013, -1.519], [4.309, 0.045, -1.519], [4.382, 11.857, -1.519], [4.339, 10.824, 0.0], [4.352, 1.078, 0.0], [2.982, 4.062, 0.0], [5.709, 7.839, 0.0], [2.729, 9.947, 0.0], [5.962, 1.955, 0.0], [5.926, 9.839, 0.0], [2.766, 2.062, 0.0], [2.847, 5.996, 0.0], [5.844, 5.906, 0.0], [5.802, 4.873, 1.519], [2.89, 7.029, 1.519], [7.328, 10.013, 1.519], [1.364, 1.888, 1.519], [4.192, 3.996, 1.519], [4.5, 7.906, 1.519], [1.58, 3.888, 1.519], [7.111, 8.013, 1.519], [4.309, 0.045, 1.519], [4.382, 11.857, 1.519], [4.339, 10.824, 3.038], [4.352, 1.078, 3.038], [2.982, 4.062, 3.038], [5.709, 7.839, 3.038], [2.729, 9.947, 3.038], [5.962, 1.955, 3.038], [5.926, 9.839, 3.038], [2.766, 2.062, 3.038], [2.847, 5.996, 3.038], [5.844, 5.906, 3.038], [5.802, 4.873, 4.557], [2.89, 7.029, 4.557], [7.328, 10.013, 4.557], [1.364, 1.888, 4.557], [4.192, 3.996, 4.557], [4.5, 7.906, 4.557], [1.58, 3.888, 4.557], [7.111, 8.013, 4.557], [4.309, 0.045, 4.557], [4.382, 11.857, 4.557], [4.337, 10.842, 6.1], [4.364, 1.074, 6.105], [2.954, 4.085, 5.986], [5.703, 7.825, 6.074], [2.717, 9.977, 6.112], [5.971, 1.964, 6.105], [5.904, 9.835, 6.065], [2.778, 2.059, 6.036], [2.827, 6.011, 6.089], [5.876, 5.89, 6.093], [1.548, 3.87, 7.481], [7.104, 8.004, 7.546], [7.305, 10.024, 7.624], [4.182, 4.046, 7.449], [1.427, 1.923, 7.618], [1.497, 0.042, 7.578], [5.792, 4.844, 7.6], [4.355, 0.06, 7.642], [4.515, 7.701, 7.619], [2.84, 6.956, 7.723], [2.95, 4.103, 8.84], [5.866, 9.894, 8.946], [2.894, 2.243, 9.012], [5.745, 8.007, 9.054], [2.559, 5.855, 9.199], [2.844, 9.455, 9.139], [4.547, 11.169, 9.255], [4.268, 0.985, 9.296], [5.995, 2.153, 9.417], [5.717, 4.918, 9.465], [6.241, 6.234, 10.954], [6.071, 3.539, 10.95], [2.996, 9.549, 10.993], [0.222, 0.463, 11.062], [4.355, 8.194, 11.736], [7.383, 8.0, 11.725], [1.674, 4.871, 11.772], [1.534, 2.023, 11.813], [4.753, 2.074, 11.801], [4.822, 4.979, 11.819], [7.58, 10.956, 11.857], [4.335, 10.885, 11.919], [5.888, 8.121, 13.069], [3.151, 2.022, 13.191], [3.201, 4.945, 13.237], [5.967, 10.975, 13.238], [3.025, 7.89, 13.287], [6.043, 2.019, 13.383], [6.13, 4.959, 13.383], [3.049, 10.923, 13.464], [4.44, 6.486, 14.069], [1.716, 6.402, 14.096], [7.305, 9.46, 14.093], [4.539, 0.545, 14.165], [1.711, 3.47, 14.127], [4.63, 3.497, 14.128], [1.595, 0.528, 14.172], [4.379, 9.416, 14.174], [6.107, 3.501, 15.76], [3.216, 3.429, 15.672], [3.08, 6.374, 15.686], [5.937, 6.622, 15.6], [2.984, 9.298, 15.756], [5.89, 9.439, 15.661], [0.177, 0.554, 15.81], [3.083, 0.608, 15.688], [1.532, 2.007, 16.632], [4.425, 1.985, 16.6], [4.747, 4.998, 16.542], [1.918, 4.852, 16.565], [4.395, 7.911, 16.573], [7.237, 7.981, 16.438], [4.86, 10.993, 16.607], [7.792, 10.882, 16.697], [6.143, 4.951, 18.206], [3.242, 4.965, 18.201], [3.154, 7.886, 18.258], [6.042, 7.937, 18.143], [3.333, 10.856, 18.255], [6.212, 10.941, 18.221], [6.004, 1.993, 18.276], [3.101, 1.962, 18.236], [1.86, 3.562, 18.96], [4.664, 3.534, 18.996], [4.738, 6.413, 18.947], [1.756, 6.428, 18.929], [4.623, 9.338, 18.965], [7.515, 9.347, 18.947], [1.714, 0.508, 18.961], [4.589, 0.559, 19.002]]}}], "notes_on_the_results": {"notes": ["in cell 1 part of the thin contact has sheared or left its crystal's sites, and the interface energy includes what that gained", "in each cell the relaxation counts as settled only because its last two steps gained under 0.03 eV, so its energy could fall further", "at electron barriers under 0.31 eV the Fermi level is inside r²SCAN's own conduction band, whose electrons may hold the barrier up", "the search could add or remove atoms at the chemical potentials given, as if from a reservoir, and the interface energy includes what that gained; had the two crystals been their only source, with pure elements left over, the same cells would give 0.56 J/m², or less if those elements reacted in turn", "the valence edge is the highest level on the k-mesh, without spin–orbit coupling, so the gap and the hole barrier may be a little over this method's converged values"]}, "run_times": ["structure search with the learned potential PET-MAD, 2 runs (241 to 252 atoms): 1,305 to 1,307 s each on 16 vCPUs (AMD EPYC).", "r²SCAN relaxation, 2 runs (241 to 252 atoms): 1,508 to 4,212 s each on 16 vCPUs (Intel Xeon).", "r²SCAN relaxation of a contact's cell, 2 runs (252 atoms): 427 to 544 s each on 32 vCPUs (AMD EPYC).", "r²SCAN single point of a contact's cell, 2 runs (241 to 252 atoms): 136 to 158 s each on 32 vCPUs (AMD EPYC).", "r²SCAN single point of the bulk semiconductor in the DFT code (10 atoms): 6 s on 16 vCPUs (AMD EPYC).", "r²SCAN single points of the bulk references in the DFT code, 6 runs (1 to 10 atoms): 3 to 8 s each on 8 vCPUs (AMD EPYC, Intel Xeon).", "r²SCAN relaxation of a contact's cell (241 atoms): 469 s on 16 vCPUs (AMD EPYC)."]}